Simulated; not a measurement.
{"formula": "Ca2Zn3InGa4", "space_group": "P-4m2", "property": "orbital make-up of the electronic states", "method": {"name": "r²SCAN, with Löwdin's projections of the states", "program": "our DFT code", "known_error": "In our tests on 61 crystals, our DFT code and VASP agreed within 0.05 eV on a centre and 1 point on a share nine times in ten, but another choice of orbitals often changes a share by 10 to 60% of itself, and typically moves a centre by 0.1 eV, or by 0.3 for an early metal's d and 0.7 for a metal's p."}, "notes": ["Our DFT code projects the states on free atoms' orbitals, made orthogonal by Löwdin's method, and our own script averages over energy, so counts and shares are approximate.", "A shell's centre is the mean energy of the middle 80% of its filled states, over all its element's atoms, and its marks are the means around their 10% and 90% points. Its count includes its share of the bonds, so a formally empty shell has one too.", "In our tests against measurement (in arXiv:1505.05245 and arXiv:2007.11150), r²SCAN put the d states of Zn and Cd 1.6 to 3.2 eV too high.", "Energies are from the Fermi level, and states are counted down to −17 eV. A shell may have gaps between its marks, so its centre is a mean and needn't be a level. Weight in a distant band can pull a mark far out, and the centre too.", "Densities of states are of both spins, and are converged to about 5%, except beside narrow peaks and in dips. Those at the Fermi level are averaged over about 0.1 eV, so beside a steep edge they take in its tail.", "The rest of the states lies in shells that aren't named, such as most elements' outer s, or in no orbital, as between the atoms. Most metals' empty p shells aren't projected on, so their neighbours' counts and shares take in part of that weight.", "The empty d shell of Ca is projected on for the shares, and not for the counts.", "The d shell of Ca is wide enough to take in part of the neighbours' states, so its weight at the Fermi level can be too high.", "These states are calculated without spin–orbit coupling, which would split In 5p."], "structure": {"cell": {"a": 4.187, "c": 11.265}, "sites": [["Ca", "2g", 0, 0.5, 0.2596], ["Zn", "1a", 0, 0, 0], ["Zn", "2g", 0, 0.5, 0.634], ["In", "1b", 0.5, 0.5, 0], ["Ga", "1c", 0.5, 0.5, 0.5], ["Ga", "1d", 0, 0, 0.5], ["Ga", "2g", 0, 0.5, 0.8503]], "relaxed_in": "r²SCAN", "starting_structure": "a calculated one from the Alexandria database"}, "values": {"filled_shells": {"Zn 3d": {"electrons_per_atom": 9.9, "centre_eV": -7.59, "lower_mark_eV": -7.9, "upper_mark_eV": -7.3}, "In 5s": {"electrons_per_atom": 1.0, "centre_eV": -6.47, "lower_mark_eV": -9.7, "upper_mark_eV": -2.5}, "In 5p": {"electrons_per_atom": 2.5, "centre_eV": -3.83, "lower_mark_eV": -8.2, "upper_mark_eV": -0.8}, "Ga 4s": {"electrons_per_atom": 1.4, "centre_eV": -6.33, "lower_mark_eV": -9.4, "upper_mark_eV": -2.2}, "Ga 4p": {"electrons_per_atom": 2.9, "centre_eV": -2.75, "lower_mark_eV": -7.2, "upper_mark_eV": -0.5}}, "states_at_the_fermi_level_per_eV_per_atom": 0.28, "mean_states_per_eV_per_atom_in_ranges_from_the_fermi_level": {"−1.5 to 0 eV": 0.4, "−0.3 to 0 eV": 0.33, "0 to 0.3 eV": 0.22, "0 to 1.5 eV": 0.21}, "shares_at_the_fermi_level_percent": {"Ga 4p": 56, "Ca 3d": 20, "In 5p": 6, "Ga 4s": 5, "Zn 3d": 1, "the rest": 12}, "states_at_the_fermi_level_per_eV_per_atom_of_its_element": {"Ca 3d": 0.27, "Zn 3d": 0.012, "In 5s": 0.012, "In 5p": 0.15, "Ga 4s": 0.032, "Ga 4p": 0.39}}, "ground_state": {"method": "r²SCAN", "program": "our DFT code", "energy_above_hull_meV_per_atom": 29, "magnetic_order": "none"}, "notes_on_the_results": {"notes": ["Within 1.5 eV of the Fermi level the density of states, per eV and atom and averaged over about 0.1 eV, is highest (0.51) at −1.45 eV. Within 1.5 eV of the Fermi level it is lowest (0.18) at +0.65 eV."]}, "run_times": {"this_property": ["Our DFT code, r²SCAN single point with density of states, 2 runs (10 atoms, 324 k-points, 1,536-point k-mesh for the density of states): 35 to 37 s each on 16 vCPUs (AMD EPYC).", "Of these, the runs added for the analysis of the shells (methods run: r²SCAN) used 9.3 vCPU-minutes.", "Of these, the runs added for the analysis of the Fermi level (methods run: r²SCAN) used 9.9 vCPU-minutes.", "A calculation may also rest on runs that weren't added for it."]}}